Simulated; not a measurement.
{"formula": "MnRhBi3", "space_group": "Cmmm", "property": "relaxed structure and formation energy", "method": {"name": "r²SCAN+rVV10", "program": "dft", "known_error": "On layered crystals in our tests, it missed measured formation enthalpies by 0.08 eV per atom and volumes by 1.9% on average. Its competing phases and elements may have used one too. Put on one zero, their energies agreed within 0.13 meV per atom in nine of ten, but about one magnetic run in fifty ended in another state."}, "notes": ["A learned potential took the relaxation's first steps, and DFT finished it. No distortion of lower symmetry was looked for, except any that an order of spins or orbitals brings, so the crystal may be unstable against one.", "The values with spin–orbit coupling rest on a further run, with no atom moved and the spins started along c. All the others leave it out. In our tests on four compounds of Pb, formation energies lay 0.12 eV per atom below measured enthalpies on average without the coupling, and 0.03 below with it.", "The hull is built from a list of measured and predicted phases of these elements, in the same method. Most of those were relaxed by a learned potential and then loosely by DFT, which in a few left the potential's cell as it was.", "In our tests the cohesive energies of 22 transition metals missed by 0.4 eV per atom on average, and a compound carries its elements' errors in proportion.", "Without spin–orbit coupling, which lowers free atoms of Tl, Pb, Bi and Po, the cohesive energy is too high.", "The states at the Fermi level are averaged over about 0.1 eV.", "A label such as Mn1 counts that element's sites, in the structure's order.", "Our list of phases has no other structure of this formula, so none was compared.", "r²SCAN+rVV10 can give a metal moments that are too large, or that the real one lacks, and can choose the wrong order."], "caution": "Some of these results are doubtful; see the notes after them.", "structure": {"cell": {"a": 8.857, "b": 13.764, "c": 4.106}, "sites": [["Mn", "2a", 0, 0, 0], ["Mn", "2c", 0.5, 0, 0.5], ["Rh", "4g", 0.3011, 0, 0], ["Bi", "4i", 0, 0.3412, 0], ["Bi", "8q", 0.1918, 0.1219, 0.5]], "relaxed_in": "r²SCAN+rVV10", "before_relaxation": {"source": "a calculated one from the Open Quantum Materials Database", "space_group": "Cmmm", "cell": {"a": 8.962, "b": 13.749, "c": 4.16}, "sites": [["Mn", "2a", 0, 0, 0], ["Mn", "2c", 0.5, 0, 0.5], ["Rh", "4g", 0.3014, 0, 0], ["Bi", "4i", 0, 0.3374, 0], ["Bi", "8q", 0.1936, 0.1239, 0.5]]}}, "values": {"formation_energy_eV_per_atom": -0.164, "energy_above_hull_meV_per_atom": 22, "cohesive_energy_eV_per_atom": 3.55, "band_gap_eV": 0.0, "states_at_fermi_level_per_eV_per_atom": 0.38, "unenhanced_sommerfeld_coefficient_mJ_per_K2_per_mol_of_atoms": 0.89, "density_g_per_cm3": 10.41, "volume_Å3_per_atom": 25.03, "magnetic_order": "antiferromagnetic", "kind_of_order_is_decided_in_this_method": true, "net_moment_μB_per_formula_unit": 0.0, "formation_energy_with_spin_orbit_eV_per_atom": -0.124, "band_gap_with_spin_orbit_eV": 0.0, "states_at_fermi_level_with_spin_orbit_per_eV_per_atom": 0.38, "dimensions_of_bonding": 2, "is_polar": false, "nearest_neighbours_Å": {"Mn–Rh": 2.67, "Rh–Bi": 2.81}, "neighbours": {"Mn1": "2 Rh at 2.67 Å (180° apart) and 8 Bi at 3.15 Å", "Mn2": "4 Rh at 2.71 Å and 8 Bi (4 at 3.00 and 4 at 3.20 Å)", "Rh": "3 Mn (1 at 2.67 and 2 at 2.71 Å) and 6 Bi (2 at 2.81 and 4 at 2.82 Å)", "Bi1": "2 Rh at 2.81 Å and 2 Mn at 3.00 Å", "Bi2": "2 Rh at 2.82 Å (93° apart), 3 Mn (2 at 3.15 and 1 at 3.20 Å) and 4 Bi (1 at 3.36, 1 at 3.40 and 2 at 3.45 Å)"}, "shortest_distances_of_other_pairs_Å": {"Rh–Rh": 3.52}, "lowest_mixture_of_other_formulas": [{"formula": "Bi", "share_of_atoms": 0.4}, {"formula": "RhBi2", "space_group": "P2_1/c", "share_of_atoms": 0.3, "formation_energy_eV_per_atom": -0.232, "structure_is_from": "the Materials Project"}, {"formula": "Mn2Rh", "space_group": "Cmcm", "share_of_atoms": 0.3, "formation_energy_eV_per_atom": -0.389, "structure_is_from": "Alexandria"}], "energy_above_that_mixture_meV_per_atom": 22}, "notes_on_the_results": {"notes": ["The strongest bonds, judged by their lengths, form layers, and the shortest contact between those is Bi–Bi at 3.67 Å.", "The formation energy is relative to antiferromagnetic δ-Mn (lower in r²SCAN+rVV10 than its usual form), fcc Rh and rhombohedral Bi.", "In its magnetic order, a distortion shifts atoms by up to 0.03 Å, which is averaged out in the structure that is given."]}, "run_times": {"relaxation_and_ground_state": ["r²SCAN+rVV10 single point (10 atoms, 40 k-points, spin-polarised): 25 s on 4 vCPUs (Intel Xeon).", "r²SCAN+rVV10 single point, 11 runs (spin-polarised, light settings): from 8 s (10 atoms, 168 k-points) to 42 s (40 atoms, 96 k-points) on 16 vCPUs (AMD EPYC), summing to 3.2 min.", "r²SCAN+rVV10 relaxation, 6 runs (spin-polarised): from 30 s (10 atoms, 144 k-points, 8 steps) to 69 s (20 atoms, 180 k-points, 4 steps) on 16 vCPUs (AMD EPYC), summing to 4.9 min.", "r²SCAN+rVV10 single point with band energies (20 atoms, 180 k-points, bands at 95 k-points, spin-polarised): 1.9 min on 16 vCPUs (AMD EPYC).", "r²SCAN+rVV10 single point with density of states (20 atoms, 48 k-points, 384-point k-mesh for the density of states, spin-polarised): 49 s on 16 vCPUs (AMD EPYC).", "r²SCAN+rVV10+SOC single point with density of states (20 atoms, 48 k-points, 384-point k-mesh for the density of states): 16 min on 16 vCPUs (AMD EPYC).", "Together these used 7.1 vCPU-hours."]}}